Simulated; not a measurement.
{"formula": "GdRh2Si2", "space_group": "I4/mmm", "property": "sound speeds, the Debye temperature, and rough estimates of the thermal conductivity", "method": {"name": "Christoffel's equation for sound, starting from the crystal as relaxed in vdW-DF2", "program": "VASP 6.6.1", "run_in": "vdW-DF2", "by_quantity": ["Debye temperature, longitudinal speed of sound, transverse speed of sound: vdW-DF2, from the elastic constants"], "in_general": "The elastic constants, from strained cells in the ground state's own method, give the speeds and the Debye temperature. Cahill's model gives the conductivity of a glass, and Slack's formula a rough one for the crystal, with no scattering calculated and the anharmonicity guessed from Poisson's ratio. In our test on 51 measured crystals, with r²SCAN's elastic constants, Slack's was typically off by a factor of 2.6, either way. The ground state's own program gives the stresses. Our own scripts fit the elastic constants to them, and apply the published formulas."}, "structure": {"cell": {"a": 4.186, "c": 10.199}, "sites": [["Gd", "2a", 0, 0, 0], ["Rh", "4d", 0, 0.5, 0.25], ["Si", "4e", 0, 0, 0.3773]], "relaxed_in": "vdW-DF2", "starting_structure": "a calculated one from the Materials Project"}, "values": {"longitudinal_sound_speed_of_a_polycrystal_in_km/s": 5.21, "shear_sound_speed_of_a_polycrystal_in_km/s": 2.96, "Debye_mean_of_the_sound_speeds_in_km/s": 3.28, "highest_sound_speed_in_any_direction_in_km/s": 5.48, "lowest_sound_speed_in_any_direction_in_km/s": 2.62, "acoustic_impedance_of_a_polycrystal_in_MRayl": 40.6, "Debye_temperature_from_the_elastic_constants_in_K": 374, "least_lattice_thermal_conductivity_at_300_K_by_Cahill's_model_in_W/(m_K)": 0.82, "lattice_thermal_conductivity_at_300_K_by_Slack's_formula_in_W/(m_K)": null}, "notes_on_the_results": {"notes": ["Sound, from the elastic constants by VASP's vdW-DF2: in a polycrystal 5.21 km/s lengthwise and 2.96 in shear, from a bulk modulus of 120 GPa, a shear modulus of 68.5 GPa and a density of 7.79 g/cm³. Its acoustic impedance is 40.6 MRayl.", "The three waves' speeds in km/s are 5.01, 3.45 and 3.03 along a; 5.00, 3.03 and 3.03 along c. Over all directions they range from 2.62 to 5.48.", "Debye temperature: 374 K, from a mean speed of 3.28 km/s, which is over the single crystal's directions and weights the slowest waves most.", "Cahill's model gives 0.82 W/(m K) at 300 K for the conductivity that its lattice would have as a glass, which is roughly the least that it could have.", "In vdW-DF2 it is a metal, whose electrons carry and scatter heat, so Slack's estimate is left out."]}, "run_times": {"this_calculation": ["The learned potential PET-OMat, finite-difference Hessian to precondition DFT's relaxation, 5 runs (10 atoms): 9 to 12 s each on 4 vCPUs (AMD EPYC), summing to 50 s.", "VASP, vdW-DF2 relaxation in a fixed cell for the elastic constants, 5 runs (10 atoms, 1,176 k-points, spin-polarised): from 20 min (2 steps) to 1.9 h (3 steps) on 16 vCPUs, summing to 5.0 h.", "Together these used 80 vCPU-hours."]}}